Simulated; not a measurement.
{"formula": "Pd3Ag2Au", "space_group": "P2_1/m", "property": "optical response and colour of a metal", "method": {"name": "r²SCAN", "program": "dft", "known_error": "In our tests on 21 metals, its reflectance near 633 nm missed the measured one by 4 percentage points in the median, but by 19 to 28 in copper, TiN and AuAl₂, and in an earlier test by 38 in VN."}, "notes": ["The spectrum is that of independent particles, without local fields or spin–orbit coupling. The free electrons' damping isn't calculated, but taken as 0.1 eV. The transitions between bands are smeared by 0.1 eV, and their lifetimes, which would smooth peaks and dips, are left out.", "A reflectance is a flat surface's at normal incidence, and the colour is that of its mirror reflection in daylight. They and ε are means over polarisations. The film is free-standing and has that mean ε, and the sunlight is AM1.5G. The sphere is far smaller than the wavelength, and a value for a range is a mean over photon energy.", "r²SCAN puts the filled d bands of Ag too high, so any transitions from them begin too low, in a true metal by some tenths of an eV.", "The lowest plasmon is taken as the first energy at which ε₁ rises through zero with an ε₂ under 2, or under 5 if that zero is sharp."], "values": {"unscreened_plasma_energy_of_free_electrons_eV": 5.45, "least_unscreened_plasma_energy_over_polarisations_eV": 5.21, "polarisation_of_plasmon_and_onset": "none, as they are those of the mean ε", "lowest_plasmon_eV": null, "interband_onset_eV": null, "reflectance_percent": {"450 nm": 52, "550 nm": 57, "633 nm": 61, "650 nm": 61}, "permittivity_at_633_nm": {"ε1": -7.2, "ε2": 16}, "interband_ε2": {"0.5 eV": 44, "0.75 eV": 29, "1 eV": 26, "1.25 eV": 24, "1.5 eV": 21, "2 eV": 15, "3 eV": 10, "5 eV": 4.8}, "plasmonic_quality_−ε1/ε2_at_633_nm": 0.45, "colour_CIELAB": {"L*": 80, "a*": 1, "b*": 5, "C*": 5}, "sunlight_absorbed_by_an_opaque_piece_percent": 35, "daylight_through_a_10_nm_film_percent": 30, "width_of_hyperbolic_range_eV": 0.0, "absorption_of_a_small_sphere_in_water_um2_per_um3": {"400 to 700 nm": 21, "700 to 1350 nm": 5.4}, "mean_interband_ε2_from_800_to_2500_nm": 28}, "structure": {"cell": {"a": 5.647, "b": 4.015, "c": 8.498, "beta": 90.5}, "sites": [["Pd", "2e", 0.1214, 0.25, 0.0825], ["Pd", "2e", 0.1253, 0.25, 0.7519], ["Pd", "2e", 0.6242, 0.25, 0.4165], ["Ag", "2e", 0.1231, 0.25, 0.4168], ["Ag", "2e", 0.6279, 0.25, 0.0846], ["Au", "2e", 0.6261, 0.25, 0.7485]], "relaxed_in": "r²SCAN", "starting_structure": "a calculated one from the Alexandria database"}, "ground_state": {"method": "r²SCAN", "program": "dft", "energy_above_hull_meV_per_atom": 8, "magnetic_order": "none"}, "notes_on_the_results": {"notes": ["The free electrons' plasma energy is 5.45 eV (5.6 at 25° from a, 5.5 along b and 5.2 at 25° from c). The mean ε₁ first rises through zero at 6.80 eV, but with an ε₂ of 2.7 that is too damped to count as a plasmon. With such a loss a zero counts only if its width is under a fifth of its energy, and this one's width is more than that energy. The mean ε has no plasmon up to 24 eV.", "The mean ε₂ of the transitions between bands is already over 1 at 0.3 eV, the lowest energy that is looked at, so no onset is given.", "The absorption of a small sphere of it in water has no strong, clear peak between 0.5 and 5 eV, but rises to 97 μm² per μm³ by 5 eV. The sphere's plasmon needs ε₁ near −3.5 and a small ε₂.", "From 6.73 eV to 6.87 eV, ε₁ is negative for one polarisation and positive for another. But to count as hyperbolic it has to be larger in size than ε₂ in both, and no such range is 0.05 eV wide. Within that stretch it comes nearest at 6.81 eV, where ε is −0.06 + 2.7i at 42° from c and 0.06 + 2.8i at 41° from a."]}, "run_times": {"this_property": ["r²SCAN single point with independent-particle optics (12 atoms, 320 k-points, 160-point k-mesh for the optics, 201 bands, k·p interpolation between the k-points): 60 s on 16 vCPUs (AMD EPYC)."]}}